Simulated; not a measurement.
{"formula": "Pb2YSbO6", "space_group": "Fm-3m", "property": "orbital make-up of the electronic states", "method": {"name": "r²SCAN, with Löwdin's projections of the states", "program": "our DFT code", "known_error": "In our tests on 61 crystals, our DFT code and VASP agreed within 0.05 eV on a centre and 1 point on a share nine times in ten, but another choice of orbitals often changes a share by 10 to 60% of itself, and typically moves a centre by 0.1 eV, or by 0.3 for an early metal's d and 0.7 for a metal's p."}, "notes": ["Our DFT code projects the states on free atoms' orbitals, made orthogonal by Löwdin's method, and our own script averages over energy, so counts and shares are approximate.", "A shell's centre is the mean energy of the middle 80% of its filled states, over all its element's atoms, and its marks are the means around their 10% and 90% points. Its count includes its share of the bonds, so a formally empty shell has one too.", "What a shell has below the lowest energy that is counted, as in the 2s bands of N, O and F, is left out, so its count can be short.", "Energies are from the valence-band top, and states are counted down to −12 eV, or −17 for Pb 6s and Sb 5s. A shell may have gaps between its marks, so its centre is a mean and needn't be a level. Weight in a distant band can pull a mark far out, and the centre too.", "The shares of the highest filled and the lowest empty state are means over any states that are degenerate with them. Those within 0.3 eV can differ, since a flatter band nearby can outweigh that state.", "The rest of the states lies in shells that aren't named, such as most elements' outer s, or in no orbital, as between the atoms. Most metals' empty p shells aren't projected on, so their neighbours' counts and shares take in part of that weight.", "The d shell of Y is wide enough to take in part of the neighbours' states, so its weight in the filled states can be too high.", "These states are calculated without spin–orbit coupling, which would split Pb 6p and Sb 5p.", "The remaining notes are on the crystal's structure and ground state.", "The gap in r²SCAN is typically 20 to 30% too narrow, by our tests.", "With spin–orbit coupling a gap in r²SCAN is usually too narrow, so it needn't be nearer the real one than the gap without."], "structure": {"cell": {"a": 8.333}, "sites": [["Pb", "8c", 0.25, 0.25, 0.25], ["Y", "4a", 0, 0, 0], ["Sb", "4b", 0.5, 0.5, 0.5], ["O", "24e", 0.2637, 0, 0]], "relaxed_in": "r²SCAN", "starting_structure": "a calculated one from the Materials Cloud three-dimensional crystals database, as copied in the data set Massive Atomic Diversity"}, "values": {"filled_shells": {"Pb 6s": {"electrons_per_atom": 1.9, "centre_eV": -6.11, "lower_mark_eV": -7.2, "upper_mark_eV": -1.1}, "Pb 6p": {"electrons_per_atom": 0.9, "centre_eV": -2.48, "lower_mark_eV": -3.9, "upper_mark_eV": -1.1}, "Y 4d": {"electrons_per_atom": 1.3, "centre_eV": -3.1, "lower_mark_eV": -6.9, "upper_mark_eV": -1.1}, "Sb 5s": {"electrons_per_atom": 0.6, "centre_eV": -7.31, "lower_mark_eV": -7.6, "upper_mark_eV": -6.7}, "Sb 5p": {"electrons_per_atom": 1.0, "centre_eV": -4.18, "lower_mark_eV": -5.1, "upper_mark_eV": -3.6}, "O 2p": {"electrons_per_atom": 5.0, "centre_eV": -1.82, "lower_mark_eV": -4.7, "upper_mark_eV": -0.4}}, "shares_within_0.3_eV_of_the_valence_band_top_percent": {"O 2p": 97, "Pb 6s": 2, "the rest": 1}, "shares_within_0.3_eV_of_the_conduction_band_bottom_percent": {"Pb 6p": 75, "O 2p": 8, "Y 4d": 2, "the rest": 15}, "shares_of_the_highest_filled_state_percent": {"O 2p": 99, "the rest": 1}, "shares_of_the_lowest_empty_state_percent": {"Pb 6p": 77, "O 2p": 5, "Y 4d": 2, "the rest": 16}}, "ground_state": {"method": "r²SCAN", "program": "our DFT code", "energy_above_hull_meV_per_atom": 66, "magnetic_order": "none"}, "notes_on_the_results": {"notes": ["The remaining notes are on the crystal's structure and ground state.", "Another structure of this formula, a measured one (COD 4338415) in space group C2/c, lies 54 meV per atom below the crystal."]}, "run_times": {"this_property": ["Our DFT code, r²SCAN single point with density of states (10 atoms, 5×5×5 k-mesh, 12×12×12 k-mesh for the density of states): 7 s on 16 vCPUs (AMD EPYC)."]}}